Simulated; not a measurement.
{"formula": "La6Sb5Te", "space_group": "C2/m", "property": "surface energy and work function", "of": {"face": "(1 3 1)", "termination": "La6Sb5Te, with La6Sb5Te at 3.26 Å beneath it as cut"}, "method": {"name": "r²SCAN+rVV10 on a slab", "program": "dft", "known_error": "In our r²SCAN tests, work functions were 0.2 eV too low on average and up to 0.7 (37 faces of 16 crystals), and five elements' mean surface energies within 21% of measurement; compounds' are untested."}, "notes": ["The surface stress is rough: in our test on one face of a metal, it went from 0.8 to 1.9 N/m with the mesh and the thickness.", "The cut breaks 7.8 La–Sb (3.23 to 3.26 Å) and 1.6 La–Te (3.30 Å) bonds per nm², for the two new faces together.", "The slab is bare and stoichiometric. A learned potential (PET-OMat) chose its cut and starting positions, from which r²SCAN+rVV10 relaxed it. A reconstruction may have been missed, and no other thickness was tried.", "The values leave out spin–orbit coupling."], "values": {"surface_energy_J_per_m2": 0.67, "work_function_eV": 3.45, "tensile_surface_stress_averaged_over_directions_N_per_m": 0.9, "outer_atoms_move_out_from_slab_middle_A": {"La": -0.12, "Sb": 0.06, "Te": 0.09}}, "structure": {"cell": {"a": 7.986, "b": 13.818, "c": 7.986, "beta": 109.42}, "sites": [["La", "4i", 0.2462, 0, 0.7524], ["La", "8j", 0.2467, 0.1689, 0.2471], ["Sb", "2a", 0, 0, 0], ["Sb", "4g", 0, 0.3349, 0], ["Sb", "4h", 0, 0.167, 0.5], ["Te", "2d", 0, 0.5, 0.5]], "relaxed_in": "r²SCAN+rVV10", "starting_structure": "a calculated one from the Alexandria database", "slab": {"atoms": 48, "thickness_A": 13.0, "surface_cell": {"a": 10.31, "b": 13.04, "gamma": 71.6}}}, "ground_state": {"method": "r²SCAN+rVV10", "program": "dft", "energy_above_hull_meV_per_atom": 0, "magnetic_order": "none"}, "run_times": {"this_property": ["The learned potential PET-OMat, first guess at the structure, which DFT may not use (12 atoms): 6 s on 4 vCPUs (AMD EPYC).", "The learned potential PET-OMat, screening and relaxations of candidate slabs, 3 runs (at most 112 atoms): from 18 s (1 face) to 2.8 min (17 faces) on 16 vCPUs, summing to 3.8 min.", "r²SCAN+rVV10 relaxation in a fixed cell, 3 runs (cell with vacuum, 4 steps): from 78 s (24 atoms, 25 k-points) to 2.1 min (48 atoms, 12 k-points) on 16 vCPUs (Intel Xeon), summing to 4.8 min.", "r²SCAN+rVV10 single point, 6 runs: from 86 s (12 atoms, 480 k-points) to 4.6 min (48 atoms, 30 k-points, cell with vacuum) on 16 vCPUs (Intel Xeon), summing to 16 min.", "Together these used 6.5 vCPU-hours.", "These runs were for 3 cuts of its faces together."]}}